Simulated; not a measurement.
{"formula": "Zr2MnPt", "space_group": "P4/mmm", "property": "magnetic moments under pressure", "method": {"name": "r²SCAN, from cells of slightly less and more volume with the shape and atoms relaxed, at 0 K", "program": "dft", "known_error": "In our tests of r²SCAN on three strongly magnetic metals, the net moment's fall with pressure was within 12% of the measured one in two of them, but three times too small in YFe₂, and in 29 crystals whose d ln m/d ln V was 1 or more, another meta-GGA found no magnetic order in half, and typically differed by a factor of two in the rest."}, "notes": ["The values leave out spin–orbit coupling.", "The remaining notes are on the crystal's structure and ground state.", "r²SCAN can give a metal moments that are too large, or that the real one lacks, and can choose the wrong order."], "caution": "The crystal's structure or ground state is in some doubt; see the notes after the results.", "values": {"log_moment_slope_with_log_volume": 1.08, "hydrostatic_bulk_modulus_GPa": 121}, "structure": {"cell": {"a": 3.278, "c": 6.921}, "sites": [["Zr", "2g", 0, 0, 0.2515], ["Mn", "1c", 0.5, 0.5, 0], ["Pt", "1d", 0.5, 0.5, 0.5]], "relaxed_in": "r²SCAN", "starting_structure": "a calculated one from the Alexandria database"}, "ground_state": {"method": "r²SCAN", "program": "dft", "energy_above_hull_meV_per_atom": 116, "magnetic_order": "antiferromagnetic"}, "notes_on_the_results": {"notes": ["With 2% less and more volume (steps of 0.02 in ln V), and the shape and atoms relaxed, in the same magnetic order, the pressure changes by +2.52 and −2.32 GPa, which is a bulk modulus of 121 GPa. Each 1% of volume changes a by 0.33% and c by 0.34%.", "The integral of the spin density's size, which is 1.28 μB per atom, changes by −2.21% when squeezed and by +2.11% when stretched, so d ln m/d ln V is 1.08.", "The remaining notes are on the crystal's structure and ground state.", "Against the structure on which the magnetic orders were first compared, the lowest one's relaxation strains the crystal by up to 2.4%."]}, "run_times": {"this_property": ["r²SCAN relaxation in a fixed cell, 7 runs (8 atoms, 576 k-points, spin-polarised): from 18 s (1 step) to 42 s (3 steps) on 16 vCPUs (Intel Xeon), summing to 2.9 min."]}}